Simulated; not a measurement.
{"formula": "C16H14FeN5O3S", "space_group": "P-1", "property": "Bader charges", "method": {"name": "r²SCAN+rVV10, with Bader's analysis of the density", "program": "our DFT code", "known_error": "In our tests on over 100 crystals, our DFT code's and VASP's mean charges of an element differed by 0.01 e in the median, and by about 0.3 e at most, in perchlorates, where our DFT code's match a calculation with all the electrons."}, "notes": ["Sites are numbered by element in the order of the structure's list, and are given only where an element's atoms differ by 0.05 e or more.", "A Bader charge is not an oxidation state: in a salt it's usually smaller, and in an alloy it also counts how the atoms share the space.", "Our own script averages the atoms' charges, and gives any maximum of the density on a bond between two like atoms of a non-metal or metalloid to those atoms.", "The remaining notes are on the crystal's structure and ground state.", "Without a U, the gap in r²SCAN+rVV10 of a compound with moments on an open d shell can be several times too narrow.", "r²SCAN+rVV10 can choose the wrong magnetic order, or give one to a crystal that really has none."], "structure": {"cell": {"a": 8.081, "b": 10.601, "c": 10.795, "alpha": 66.33, "beta": 79.89, "gamma": 89.94}, "sites": [["Fe", "2i", 0.225, 0.2654, 0.4264], ["C", "2i", -0.0102, 0.2059, 0.8181], ["C", "2i", 0.0085, 0.4215, 0.8421], ["C", "2i", 0.0606, 0.6613, 0.2111], ["C", "2i", 0.1104, 0.1573, 0.8994], ["C", "2i", 0.1302, 0.3734, 0.9225], ["C", "2i", 0.1828, 0.2406, 0.9512], ["C", "2i", 0.1971, 0.8477, 0.8209], ["C", "2i", 0.191, 0.7822, 0.733], ["C", "2i", 0.3173, 0.1822, 0.0316], ["C", "2i", 0.3303, 0.8321, 0.8905], ["C", "2i", 0.3176, 0.6988, 0.7154], ["C", "2i", 0.4128, 0.3297, 0.6161], ["C", "2i", 0.4441, 0.1214, 0.6299], ["C", "2i", 0.4589, 0.7504, 0.8711], ["C", "2i", 0.4524, 0.6811, 0.7843], ["C", "2i", 0.4885, 0.7306, 0.2886], ["O", "2i", 0.093, 0.6391, 0.5135], ["O", "2i", 0.163, 0.025, 0.3818], ["O", "2i", 0.3465, 0.0593, 0.0674], ["N", "2i", 0.047, 0.334, 0.4661], ["N", "2i", 0.2033, 0.1194, 0.4034], ["N", "2i", 0.3708, 0.2357, 0.5661], ["N", "2i", 0.4059, 0.2731, 0.0591], ["N", "2i", 0.4705, 0.8618, 0.2815], ["H", "2i", 0.0317, 0.4754, 0.1799], ["H", "2i", 0.0646, 0.8594, 0.2226], ["H", "2i", 0.0971, 0.9116, 0.8352], ["H", "2i", 0.0877, 0.7957, 0.678], ["H", "2i", 0.1527, 0.6215, 0.2764], ["H", "2i", 0.1531, 0.0549, 0.923], ["H", "2i", 0.1817, 0.4421, 0.9607], ["H", "2i", 0.3358, 0.8833, 0.9589], ["H", "2i", 0.3135, 0.6468, 0.6477], ["H", "2i", 0.356, 0.364, 0.0471], ["H", "2i", 0.3672, 0.4313, 0.5821], ["H", "2i", 0.4351, 0.0273, 0.6149], ["H", "2i", 0.4169, 0.939, 0.2098], ["H", "2i", 0.4343, 0.6923, 0.225], ["S", "2i", 0.3872, 0.4265, 0.2358]], "relaxed_in": "r²SCAN+rVV10", "starting_structure": "a measured one from the Crystallography Open Database"}, "values": {"mean_charges_e": {"Fe": 1.25, "C": 0.21, "O": -0.71, "N": -0.81, "H": 0.14, "S": -0.35}, "charges_of_unlike_sites_e": {"C1": -0.03, "C2": -0.02, "C3": -0.03, "C4": -0.03, "C5": -0.04, "C6": -0.03, "C7": -0.03, "C8": -0.04, "C9": 1.5, "C10": -0.02, "C11": -0.02, "C12": 0.43, "C13": 1.1, "C14": 0.39, "C15": -0.16, "C16": 0.39, "O1": -0.44, "O2": -0.44, "O3": -1.24, "N1": 0.01, "N2": -0.01, "N3": -1.34, "N4": -1.34, "N5": -1.36, "H1": 0.06, "H2": 0.06, "H3": 0.05, "H4": 0.05, "H5": 0.06, "H6": 0.08, "H7": 0.04, "H8": 0.09, "H9": 0.07, "H10": 0.44, "H11": 0.11, "H12": 0.13, "H13": 0.55, "H14": 0.12}, "mean_basin_volumes_Å3": {"Fe": 11.5, "C": 10.4, "O": 17.7, "N": 14.0, "H": 5.9, "S": 28.8}}, "ground_state": {"method": "r²SCAN+rVV10", "program": "our DFT code", "energy_above_hull_meV_per_atom": 296, "magnetic_order": "antiferromagnetic"}, "notes_on_the_results": {"notes": ["The remaining notes are on the crystal's structure and ground state.", "Its volume ends 8% smaller than in the measured structure from which it began. The calculation leaves out thermal and zero-point expansion."]}, "run_times": {"this_property": ["Our DFT code, r²SCAN+rVV10 single point with Bader charges (80 atoms, 60 k-points, spin-polarised): 7.7 min on 16 vCPUs (Intel Xeon)."]}}